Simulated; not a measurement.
{"formula": "ZnBeS2", "space_group": "Pmn2_1", "property": "elastic stiffness", "method": {"name": "r²SCAN, from the stresses under strains of about 1% with the atoms relaxed, at 0 K", "program": "dft", "known_error": "In our tests of r²SCAN on semiconductors and insulators without moments, the bulk modulus was typically 6% from the measured one (167 crystals), and the shear modulus 4%, mostly too high (57)."}, "notes": ["The constants are the independent ones, in Voigt's notation, with x along a and y in the plane of a and b.", "The first three moduli are a polycrystal's, as Hill's means of Reuss's and Voigt's bounds, and they give the sound speeds and the Debye temperature. The hydrostatic bulk modulus is a single crystal's, in the limit of zero pressure. The minimum conductivity is Cahill's estimate of what vibrations alone would carry in the same solid fully disordered, at high temperature, and isn't the crystal's.", "An elastically stable crystal can still have unstable vibrations.", "The remaining notes are on the crystal's structure and ground state.", "The gap in r²SCAN is typically 20 to 30% too narrow, by our tests."], "values": {"bulk_modulus_GPa": 86.4, "shear_modulus_GPa": 49.2, "young_modulus_GPa": 124, "poisson_ratio": 0.26, "elastically_stable": true, "elastic_constants_GPa": {"C11": 154, "C12": 32.3, "C13": 62.2, "C22": 171, "C23": 67.1, "C33": 131, "C44": 65.7, "C55": 63.1, "C66": 32.6}, "density_g_per_cm3": 3.41, "hydrostatic_bulk_modulus_GPa": 86.3, "bulk_modulus_bounds_GPa": [86.3, 86.5], "shear_modulus_bounds_GPa": [46.5, 51.9], "universal_anisotropy_index": 0.58, "bulk_over_shear_modulus": 1.76, "young_moduli_along_x_y_z_GPa": [124, 136, 88.0], "linear_compressibilities_along_x_y_z_per_TPa": [4.22, 3.56, 3.8], "longitudinal_sound_speed_km_per_s": 6.67, "transverse_sound_speed_km_per_s": 3.8, "mean_sound_speed_km_per_s": 4.22, "debye_temperature_K": 490, "minimum_lattice_thermal_conductivity_W_per_m_K": 1.2}, "structure": {"cell": {"a": 3.614, "b": 7.277, "c": 5.126}, "sites": [["Zn", "2a", 0, 0.1368, 0], ["Be", "2a", 0, 0.6152, 0.0033], ["S", "2a", 0, 0.393, 0.2715], ["S", "2a", 0, 0.859, 0.2216]], "relaxed_in": "r²SCAN", "starting_structure": "a calculated one from the Alexandria database"}, "ground_state": {"method": "r²SCAN", "program": "dft", "energy_above_hull_meV_per_atom": 25, "magnetic_order": "none"}, "run_times": {"this_property": ["r²SCAN relaxation in a fixed cell for the elastic constants, 6 runs (8 atoms, 140 k-points): from 7 s (4 steps) to 13 s (3 steps) on 16 vCPUs, summing to 52 s."]}}